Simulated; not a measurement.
{"formula": "NiC2N4H2", "space_group": "Pnnm", "property": "magnetic ground state among collinear orders", "method": {"name": "r²SCAN", "program": "dft", "known_error": "On insulators without a U in our tests, it told rightly whether a magnet has a net moment or is an antiferromagnet in 124 of 135, missed measured ordered moments by 0.4 μB on average, and gave an order to 9 of 22 that really have none. Its competing phases and elements may have used any of our builds. Put on one zero, their energies agreed within 0.13 meV per atom in nine of ten, but about one magnetic run in fifty ended in another state."}, "notes": ["The moments are spins alone, and a site's is that within a sphere whose radius is about 0.4 of its atom's shortest bond.", "A label such as N1 counts that element's sites, in the structure's order."], "caution": "Some of these results are doubtful; see the notes after them.", "values": {"magnetic_order": "ferromagnetic", "kind_of_order_is_decided_in_this_method": true, "net_moment_μB_per_formula_unit": 2.0, "magnetisation_T": 0.26, "site_moments_μB": {"Ni": 1.6, "N1": 0.04, "N2": 0.04}, "list_of_orders": [{"order": "parallel spins", "energy_meV_per_magnetic_atom": 0}, {"order": "spins opposed in none of the Ni–Ni pairs at 3.24 Å, half at 5.63 Å and all at 6.50 Å", "energy_meV_per_magnetic_atom": 3.6}, {"order": "spins opposed in none of the Ni–Ni pairs at 3.24 Å, half at 5.63 Å and none at 6.50 Å", "energy_meV_per_magnetic_atom": 3.6}, {"order": "spins opposed in half of the Ni–Ni pairs at 3.24 Å, 1/4 at 5.63 Å and half at 6.50 Å", "energy_meV_per_magnetic_atom": 5.2}, {"order": "spins opposed in all of the Ni–Ni pairs at 3.24 Å, half at 5.63 Å and all at 6.50 Å", "energy_meV_per_magnetic_atom": 13.8}]}, "structure": {"cell": {"a": 6.504, "b": 8.609, "c": 3.238}, "sites": [["Ni", "2a", 0, 0, 0], ["C", "4g", 0.174, 0.3418, 0], ["N", "4g", 0.0847, 0.224, 0], ["N", "4g", 0.2844, 0.4675, 0], ["H", "4g", 0.1971, 0.5656, 0]], "relaxed_in": "r²SCAN", "starting_structure": "a measured one from the Crystallography Open Database"}, "ground_state": {"method": "r²SCAN", "program": "dft", "energy_above_hull_meV_per_atom": 148}, "notes_on_the_results": {"notes": ["By their coarse meshes of k-points, the list's energies can be several meV off.", "This is the lowest state found from nine collinear starts. The list's distances and energies, per Ni, are from rougher runs with fewer k-points, on the structure relaxed from parallel spins. With the full k-points, and relaxed only where that promised a gain, the best other state lies 3.6 meV per Ni higher. The list leaves out further states, from +5.2 up.", "Without a U, the gap in r²SCAN of a compound with moments on an open d shell can be several times too narrow."]}}